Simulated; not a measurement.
{"material": "monolayer InSe on Ag(110)", "family": "contacts to monolayer semiconductors", "design": {"channel": "InSe", "contact": "Ag", "face": "(110)"}, "system": "monolayer InSe on Ag(110)", "channel": "InSe", "contact": "Ag", "contact_structure": "fcc", "contact_face": "(110)", "method": "One unstrained sheet on a slab of the contact, relaxed in r²SCAN+rVV10 by our DFT code, with 0.1 eV of Gaussian smearing, from a structure that the learned potential PET-MAD had chosen and relaxed. The Fermi level and the electrostatic potential are from r²SCAN+rVV10 single points in our DFT code. The work of separation is from r²SCAN+rVV10 single points on the whole and its two parts, in our DFT code. The free sheet's HSE06 band edges, from our DFT code, with corrections for spin–orbit coupling and the k-mesh from r²SCAN+rVV10 in VASP 6.6.1 (our patched build), are placed by the electrostatic potential at the sheet's innermost atoms. The values are the cells' weighted mean. The sheet can shift the work function even of this contact's underside, so that is taken from a single point on each bare slab, with the contact's atoms left in place, in r²SCAN+rVV10 in our DFT code. The change in the vacuum level is counted from that bare underside too, so it includes any change that the sheet makes by moving the contact's top atoms.", "check_against_measurements": {"summary": "Against published spectra of 18 monolayers on clean conductors (such as those of Bruix et al.), hole barriers were 0.20 eV off (root mean square, and 0.64 at worst), and the change from one channel to another 0.13 eV off, while three monolayer transistors' electron barriers (Xing et al. and Liu et al.) were 0.16 to 0.63 eV under the calculated ones. The change from one contact to another is much less sure: in those spectra it was 0.23 eV off, no better than predicting no change (0.20), and in devices, mostly of thicker flakes that were calculated as one sheet, it was 0.34 eV off against 0.42, a gain that rests on one laboratory's series, with only 5 of 14 large calculated changes measured at half their size or more. One more measured contact gave no result, as its relaxation didn't settle. A later comparison, with one spectrum each of MoSSe, WSSe, PtTe₂, phosphorene, arsenene and PbI₂ (such as that of Sakano et al.), was worse: their hole barriers were 0.38 eV off (0.73 for phosphorene), and a change of channel 0.41 eV, against 0.73 for predicting none. Beyond those, only the dichalcogenides of Mo and W, PtSe₂, InSe and GaSe were compared. The other properties, the metallic compounds and most of the other contacts weren't.", "properties": {"electron barrier": {"bar": "missed, with an error of 0.23 eV in a change of contact in spectra, against 0.20 for predicting no change, though it met the bar in devices and, over all the spectra, for a change of channel", "least_change_taken_as_resolved": "0.45 eV"}, "hole barrier": {"bar": "missed, with an error of 0.23 eV in a change of contact in spectra, against 0.20 for predicting no change, though it met the bar in devices and, over all the spectra, for a change of channel", "least_change_taken_as_resolved": "0.45 eV"}}, "failed": {"a barrier's change between two contacts, against spectra": "an error in a change of 0.23 eV, against a bar of 0.40 and 0.20 for predicting no change, though it beat that against devices"}}, "limits": "This is an ideal, clean and static contact to an undoped sheet, unlike a metal that is evaporated straight onto one. The free sheet's edges are moved rigidly, which leaves out the contact's screening of the gap and the mixing of their states. Barriers read from transistors can be far lower. Only pure Fe, Co and Ni have spin, and no charge density wave is looked for, though a contact's free top layer can relax into one. A thin slab's work function and the change in its vacuum level swing with its thickness, and the sheet can settle differently on each slab. Here the two slabs' changes are 0.04 eV apart (1.1% of the work function).", "caution": "Some of these results are doubtful; see the notes after them.", "definitions": "The electron barrier is the sheet's conduction edge less the Fermi level, and the hole barrier the Fermi level less its valence edge. The spacing is between the two facing planes of atoms. The work of separation parts the two without letting either relax.", "free_sheet": {"structure": "GaSe type", "lattice_A": [4.007, 4.007], "ionisation_energy_eV": 6.473, "electron_affinity_eV": 4.061}, "values": {"electron_barrier_eV": 0.104, "hole_barrier_eV": 2.308, "work_function_of_slab_underside_eV": 4.201, "vacuum_level_change_on_adding_sheet_eV": 0.041, "rigid_work_of_separation_J_per_m2": 0.606, "spacing_between_outer_planes_A": 2.493}, "cells": [{"contact_thickness": "6 planes", "contact_strains": [0.0033, -0.017], "area_A2": 139.06, "weight": 0.5, "values": {"electron_barrier_eV": 0.106, "hole_barrier_eV": 2.306, "work_function_of_slab_underside_eV": 4.242, "vacuum_level_change_on_adding_sheet_eV": 0.019, "rigid_work_of_separation_J_per_m2": 0.63, "spacing_between_outer_planes_A": 2.467}, "largest_force_eV_per_A": 0.012, "structure_from_learned_potential": {"cell_A": [[0.0, 6.941, 0.0], [-20.036, 0.0, 0.0], [0.0, 0.0, 29.198]], "symbols": ["In", "In", "Se", "Se", "In", "In", "Se", "Se", "In", "In", "Se", "Se", "In", "In", "Se", "Se", "In", "In", "Se", "Se", "In", "In", "Se", "Se", "In", "In", "Se", "Se", "In", "In", "Se", "Se", "In", "In", "Se", "Se", "In", "In", "Se", "Se", "Ag", "Ag", "Ag", "Ag", "Ag", "Ag", "Ag", "Ag", "Ag", "Ag", "Ag", "Ag", "Ag", "Ag", "Ag", "Ag", "Ag", "Ag", "Ag", "Ag", "Ag", "Ag", "Ag", "Ag", "Ag", "Ag", "Ag", "Ag", "Ag", "Ag", "Ag", "Ag", "Ag", "Ag", "Ag", "Ag", "Ag", "Ag", "Ag", "Ag", "Ag", "Ag", "Ag", "Ag", "Ag", "Ag", "Ag", "Ag", "Ag", "Ag", "Ag", "Ag", "Ag", "Ag", "Ag", "Ag", "Ag", "Ag", "Ag", "Ag", "Ag", "Ag", "Ag", "Ag", "Ag", "Ag", "Ag", "Ag", "Ag", "Ag", "Ag", "Ag"], "positions_A": [[-19.546, 5.027, 20.913], [-19.555, 5.011, 18.096], [-19.568, 7.352, 22.167], [-19.568, 7.337, 16.782], [-21.581, 8.502, 20.892], [-21.62, 8.47, 18.067], [-21.579, 10.824, 22.148], [-21.578, 10.818, 16.772], [-15.538, 5.004, 20.9], [-15.508, 4.958, 18.073], [-15.534, 7.335, 22.144], [-15.514, 7.306, 16.799], [-17.553, 8.509, 20.917], [-17.531, 8.493, 18.092], [-17.546, 10.815, 22.198], [-17.559, 10.802, 16.723], [-11.541, 5.026, 20.867], [-11.509, 4.99, 18.039], [-11.528, 7.332, 22.155], [-11.491, 7.305, 16.698], [-13.52, 8.504, 20.889], [-13.469, 8.48, 18.07], [-13.528, 10.808, 22.175], [-13.519, 10.765, 16.678], [-7.552, 5.05, 20.832], [-7.573, 5.041, 18.004], [-7.535, 7.342, 22.146], [-7.555, 7.35, 16.633], [-9.533, 8.505, 20.875], [-9.515, 8.482, 18.061], [-9.532, 10.821, 22.138], [-9.536, 10.761, 16.658], [-3.545, 5.054, 20.872], [-3.581, 5.048, 18.05], [-3.551, 7.357, 22.162], [-3.584, 7.352, 16.674], [-5.546, 8.507, 20.859], [-5.595, 8.485, 18.037], [-5.555, 10.827, 22.119], [-5.551, 10.807, 16.697], [-1.679, 4.626, 14.204], [-6.655, 4.613, 14.233], [-3.357, 2.313, 14.227], [-0.014, 0.0, 14.194], [-11.67, 4.612, 14.226], [-8.36, 2.312, 14.266], [-5.017, -0.005, 14.229], [-16.704, 4.63, 14.202], [-13.342, 2.312, 14.222], [-10.044, -0.002, 14.246], [-18.38, 2.317, 14.223], [-15.023, 6.938, 14.205], [-2.502, -0.004, 12.817], [-7.525, 6.934, 12.842], [-4.17, 4.624, 12.817], [-0.841, 2.312, 12.817], [-12.531, -0.004, 12.826], [-9.167, 4.63, 12.839], [-5.859, 2.301, 12.821], [-17.533, 6.944, 12.824], [-14.195, 4.632, 12.822], [-10.842, 2.308, 12.818], [-19.212, 4.629, 12.813], [-15.856, 2.314, 12.825], [-3.339, 2.314, 11.339], [-8.348, 2.314, 11.339], [-5.009, 6.941, 11.339], [-1.67, 4.627, 11.339], [-13.357, 2.314, 11.339], [-10.018, 6.941, 11.339], [-6.679, 4.627, 11.339], [-18.366, 2.314, 11.339], [-15.027, 0.0, 11.339], [-11.688, 4.627, 11.339], [0.0, 0.0, 11.339], [-16.696, 4.627, 11.339], [-4.174, 4.627, 9.873], [-9.183, 4.627, 9.873], [-5.844, 2.314, 9.873], [-2.504, 6.941, 9.873], [-14.192, 4.627, 9.873], [-10.853, 2.314, 9.873], [-7.513, 6.941, 9.873], [-19.201, 4.627, 9.873], [-15.862, 2.314, 9.873], [-12.522, 6.941, 9.873], [-0.835, 2.314, 9.873], [-17.531, 6.941, 9.873], [-5.009, 0.0, 8.361], [-10.018, 6.941, 8.361], [-6.679, 4.627, 8.361], [-3.339, 2.314, 8.361], [-15.027, 6.941, 8.361], [-11.688, 4.627, 8.361], [-8.348, 2.314, 8.361], [0.0, 6.941, 8.361], [-16.696, 4.627, 8.361], [-13.357, 2.314, 8.361], [-1.67, 4.627, 8.361], [-18.366, 2.314, 8.361], [-5.844, 2.314, 7.0], [-10.853, 2.314, 7.0], [-7.513, 0.0, 7.0], [-4.174, 4.627, 7.0], [-15.862, 2.314, 7.0], [-12.522, 0.0, 7.0], [-9.183, 4.627, 7.0], [-0.835, 2.314, 7.0], [-17.531, 0.0, 7.0], [-14.192, 4.627, 7.0], [-2.504, 0.0, 7.0], [-19.201, 4.627, 7.0]]}, "structure_after_dft": {"cell_A": [[0.0, 6.941, 0.0], [-20.036, 0.0, 0.0], [0.0, 0.0, 29.198]], "symbols": ["In", "In", "Se", "Se", "In", "In", "Se", "Se", "In", "In", "Se", "Se", "In", "In", "Se", "Se", "In", "In", "Se", "Se", "In", "In", "Se", "Se", "In", "In", "Se", "Se", "In", "In", "Se", "Se", "In", "In", "Se", "Se", "In", "In", "Se", "Se", "Ag", "Ag", "Ag", "Ag", "Ag", "Ag", "Ag", "Ag", "Ag", "Ag", "Ag", "Ag", "Ag", "Ag", "Ag", "Ag", "Ag", "Ag", "Ag", "Ag", "Ag", "Ag", "Ag", "Ag", "Ag", "Ag", "Ag", "Ag", "Ag", "Ag", "Ag", "Ag", "Ag", "Ag", "Ag", "Ag", "Ag", "Ag", "Ag", "Ag", "Ag", "Ag", "Ag", "Ag", "Ag", "Ag", "Ag", "Ag", "Ag", "Ag", "Ag", "Ag", "Ag", "Ag", "Ag", "Ag", "Ag", "Ag", "Ag", "Ag", "Ag", "Ag", "Ag", "Ag", "Ag", "Ag", "Ag", "Ag", "Ag", "Ag", "Ag", "Ag"], "positions_A": [[-19.557, 5.016, 20.846], [-19.534, 5.009, 18.05], [-19.581, 7.345, 22.09], [-19.562, 7.334, 16.754], [-21.591, 8.499, 20.816], [-21.607, 8.488, 18.016], [-21.599, 10.82, 22.072], [-21.568, 10.835, 16.741], [-15.548, 4.99, 20.823], [-15.512, 4.941, 18.02], [-15.535, 7.324, 22.064], [-15.516, 7.289, 16.767], [-17.561, 8.495, 20.84], [-17.523, 8.488, 18.039], [-17.553, 10.801, 22.122], [-17.558, 10.784, 16.67], [-11.542, 5.006, 20.754], [-11.511, 4.994, 17.95], [-11.515, 7.314, 22.039], [-11.505, 7.305, 16.621], [-13.524, 8.481, 20.798], [-13.472, 8.48, 18.002], [-13.52, 10.792, 22.072], [-13.525, 10.76, 16.619], [-7.554, 5.03, 20.719], [-7.571, 5.055, 17.92], [-7.542, 7.328, 22.019], [-7.544, 7.366, 16.568], [-9.535, 8.488, 20.743], [-9.526, 8.502, 17.952], [-9.532, 10.797, 22.017], [-9.531, 10.782, 16.567], [-3.555, 5.046, 20.78], [-3.57, 5.083, 17.984], [-3.571, 7.35, 22.066], [-3.563, 7.382, 16.61], [-5.55, 8.499, 20.745], [-5.58, 8.514, 17.949], [-5.566, 10.811, 22.016], [-5.538, 10.838, 16.632], [-1.668, 4.617, 14.17], [-6.66, 4.613, 14.193], [-3.342, 2.306, 14.194], [0.004, -0.001, 14.164], [-11.68, 4.625, 14.197], [-8.349, 2.315, 14.223], [-5.007, -0.012, 14.19], [-16.7, 4.639, 14.171], [-13.356, 2.324, 14.192], [-10.033, 0.002, 14.204], [-18.371, 2.323, 14.188], [-15.032, 6.952, 14.172], [-2.498, -0.006, 12.827], [-7.52, 6.935, 12.851], [-4.169, 4.62, 12.823], [-0.836, 2.308, 12.823], [-12.53, 0.003, 12.834], [-9.173, 4.631, 12.844], [-5.852, 2.301, 12.827], [-17.531, 6.949, 12.824], [-14.194, 4.637, 12.83], [-10.847, 2.315, 12.828], [-19.206, 4.628, 12.816], [-15.858, 2.323, 12.828], [-3.339, 2.314, 11.355], [-8.348, 2.314, 11.355], [-5.009, 6.941, 11.355], [-1.67, 4.627, 11.355], [-13.357, 2.314, 11.355], [-10.018, 6.941, 11.355], [-6.679, 4.627, 11.355], [-18.366, 2.314, 11.355], [-15.027, 0.0, 11.355], [-11.688, 4.627, 11.355], [0.0, 0.0, 11.355], [-16.696, 4.627, 11.355], [-4.174, 4.627, 9.928], [-9.183, 4.627, 9.928], [-5.844, 2.314, 9.928], [-2.504, 6.941, 9.928], [-14.192, 4.627, 9.928], [-10.853, 2.314, 9.928], [-7.513, 6.941, 9.928], [-19.201, 4.627, 9.928], [-15.862, 2.314, 9.928], [-12.522, 6.941, 9.928], [-0.835, 2.314, 9.928], [-17.531, 6.941, 9.928], [-5.009, 0.0, 8.437], [-10.018, 6.941, 8.437], [-6.679, 4.627, 8.437], [-3.339, 2.314, 8.437], [-15.027, 6.941, 8.437], [-11.688, 4.627, 8.437], [-8.348, 2.314, 8.437], [0.0, 6.941, 8.437], [-16.696, 4.627, 8.437], [-13.357, 2.314, 8.437], [-1.67, 4.627, 8.437], [-18.366, 2.314, 8.437], [-5.844, 2.314, 7.098], [-10.853, 2.314, 7.098], [-7.513, 0.0, 7.098], [-4.174, 4.627, 7.098], [-15.862, 2.314, 7.098], [-12.522, 0.0, 7.098], [-9.183, 4.627, 7.098], [-0.835, 2.314, 7.098], [-17.531, 0.0, 7.098], [-14.192, 4.627, 7.098], [-2.504, 0.0, 7.098], [-19.201, 4.627, 7.098]]}}, {"contact_thickness": "7 planes", "contact_strains": [0.0033, -0.017], "area_A2": 139.06, "weight": 0.5, "values": {"electron_barrier_eV": 0.102, "hole_barrier_eV": 2.31, "work_function_of_slab_underside_eV": 4.16, "vacuum_level_change_on_adding_sheet_eV": 0.064, "rigid_work_of_separation_J_per_m2": 0.581, "spacing_between_outer_planes_A": 2.52}, "largest_force_eV_per_A": 0.032, "structure_from_learned_potential": {"cell_A": [[0.0, 6.941, 0.0], [-20.036, 0.0, 0.0], [0.0, 0.0, 30.664]], "symbols": ["In", "In", "Se", "Se", "In", "In", "Se", "Se", "In", "In", "Se", "Se", "In", "In", "Se", "Se", "In", "In", "Se", "Se", "In", "In", "Se", "Se", "In", "In", "Se", "Se", "In", "In", "Se", "Se", "In", "In", "Se", "Se", "In", "In", "Se", "Se", "Ag", "Ag", "Ag", "Ag", "Ag", "Ag", "Ag", "Ag", "Ag", "Ag", "Ag", "Ag", "Ag", "Ag", "Ag", "Ag", "Ag", "Ag", "Ag", "Ag", "Ag", "Ag", "Ag", "Ag", "Ag", "Ag", "Ag", "Ag", "Ag", "Ag", "Ag", "Ag", "Ag", "Ag", "Ag", "Ag", "Ag", "Ag", "Ag", "Ag", "Ag", "Ag", "Ag", "Ag", "Ag", "Ag", "Ag", "Ag", "Ag", "Ag", "Ag", "Ag", "Ag", "Ag", "Ag", "Ag", "Ag", "Ag", "Ag", "Ag", "Ag", "Ag", "Ag", "Ag", "Ag", "Ag", "Ag", "Ag", "Ag", "Ag", "Ag", "Ag", "Ag", "Ag", "Ag", "Ag", "Ag", "Ag", "Ag", "Ag", "Ag", "Ag", "Ag", "Ag"], "positions_A": [[-19.545, 5.031, 22.38], [-19.555, 5.018, 19.561], [-19.565, 7.356, 23.634], [-19.567, 7.343, 18.245], [-21.579, 8.505, 22.36], [-21.618, 8.474, 19.534], [-21.576, 10.827, 23.616], [-21.577, 10.823, 18.238], [-15.537, 5.01, 22.367], [-15.506, 4.966, 19.54], [-15.533, 7.34, 23.612], [-15.51, 7.314, 18.265], [-17.551, 8.514, 22.384], [-17.53, 8.5, 19.558], [-17.544, 10.82, 23.664], [-17.557, 10.81, 18.189], [-11.54, 5.031, 22.336], [-11.507, 4.998, 19.508], [-11.528, 7.337, 23.625], [-11.489, 7.313, 18.166], [-13.52, 8.51, 22.357], [-13.468, 8.49, 19.537], [-13.528, 10.814, 23.644], [-13.516, 10.774, 18.144], [-7.548, 5.053, 22.305], [-7.571, 5.047, 19.476], [-7.533, 7.347, 23.616], [-7.553, 7.356, 18.102], [-9.532, 8.51, 22.345], [-9.513, 8.49, 19.531], [-9.532, 10.826, 23.609], [-9.533, 10.769, 18.127], [-3.542, 5.057, 22.341], [-3.579, 5.054, 19.52], [-3.547, 7.36, 23.632], [-3.584, 7.357, 18.142], [-5.542, 8.512, 22.33], [-5.593, 8.49, 19.508], [-5.55, 10.831, 23.592], [-5.549, 10.812, 18.167], [-1.679, 4.628, 15.673], [-6.655, 4.613, 15.708], [-3.356, 2.314, 15.701], [-0.017, 0.001, 15.661], [-11.671, 4.613, 15.703], [-8.36, 2.313, 15.743], [-5.018, -0.004, 15.703], [-16.702, 4.63, 15.671], [-13.342, 2.312, 15.695], [-10.045, -0.001, 15.721], [-18.382, 2.318, 15.695], [-15.022, 6.937, 15.674], [-2.506, -0.003, 14.286], [-7.526, 6.935, 14.316], [-4.172, 4.624, 14.29], [-0.842, 2.312, 14.286], [-12.529, -0.004, 14.298], [-9.167, 4.63, 14.315], [-5.859, 2.3, 14.295], [-17.533, 6.945, 14.296], [-14.192, 4.632, 14.291], [-10.842, 2.309, 14.293], [-19.211, 4.629, 14.283], [-15.856, 2.314, 14.297], [-3.339, 2.314, 12.816], [-8.348, 2.314, 12.816], [-5.009, 6.941, 12.816], [-1.67, 4.627, 12.816], [-13.357, 2.314, 12.816], [-10.018, 6.941, 12.816], [-6.679, 4.627, 12.816], [-18.366, 2.314, 12.816], [-15.027, 0.0, 12.816], [-11.688, 4.627, 12.816], [0.0, 0.0, 12.816], [-16.696, 4.627, 12.816], [-4.174, 4.627, 11.326], [-9.183, 4.627, 11.326], [-5.844, 2.314, 11.326], [-2.504, 6.941, 11.326], [-14.192, 4.627, 11.326], [-10.853, 2.314, 11.326], [-7.513, 6.941, 11.326], [-19.201, 4.627, 11.326], [-15.862, 2.314, 11.326], [-12.522, 6.941, 11.326], [-0.835, 2.314, 11.326], [-17.531, 6.941, 11.326], [-5.009, 0.0, 9.878], [-10.018, 6.941, 9.878], [-6.679, 4.627, 9.878], [-3.339, 2.314, 9.878], [-15.027, 6.941, 9.878], [-11.688, 4.627, 9.878], [-8.348, 2.314, 9.878], [0.0, 6.941, 9.878], [-16.696, 4.627, 9.878], [-13.357, 2.314, 9.878], [-1.67, 4.627, 9.878], [-18.366, 2.314, 9.878], [-5.844, 2.314, 8.348], [-10.853, 2.314, 8.348], [-7.513, 0.0, 8.348], [-4.174, 4.627, 8.348], [-15.862, 2.314, 8.348], [-12.522, 0.0, 8.348], [-9.183, 4.627, 8.348], [-0.835, 2.314, 8.348], [-17.531, 0.0, 8.348], [-14.192, 4.627, 8.348], [-2.504, 0.0, 8.348], [-19.201, 4.627, 8.348], [-6.679, 4.627, 7.0], [-11.688, 4.627, 7.0], [-8.348, 2.314, 7.0], [-5.009, 6.941, 7.0], [-16.696, 4.627, 7.0], [-13.357, 2.314, 7.0], [-10.018, 6.941, 7.0], [-1.67, 4.627, 7.0], [-18.366, 2.314, 7.0], [-15.027, 6.941, 7.0], [-3.339, 2.314, 7.0], [0.0, 6.941, 7.0]]}, "structure_after_dft": {"cell_A": [[0.0, 6.941, 0.0], [-20.036, 0.0, 0.0], [0.0, 0.0, 30.664]], "symbols": ["In", "In", "Se", "Se", "In", "In", "Se", "Se", "In", "In", "Se", "Se", "In", "In", "Se", "Se", "In", "In", "Se", "Se", "In", "In", "Se", "Se", "In", "In", "Se", "Se", "In", "In", "Se", "Se", "In", "In", "Se", "Se", "In", "In", "Se", "Se", "Ag", "Ag", "Ag", "Ag", "Ag", "Ag", "Ag", "Ag", "Ag", "Ag", "Ag", "Ag", "Ag", "Ag", "Ag", "Ag", "Ag", "Ag", "Ag", "Ag", "Ag", "Ag", "Ag", "Ag", "Ag", "Ag", "Ag", "Ag", "Ag", "Ag", "Ag", "Ag", "Ag", "Ag", "Ag", "Ag", "Ag", "Ag", "Ag", "Ag", "Ag", "Ag", "Ag", "Ag", "Ag", "Ag", "Ag", "Ag", "Ag", "Ag", "Ag", "Ag", "Ag", "Ag", "Ag", "Ag", "Ag", "Ag", "Ag", "Ag", "Ag", "Ag", "Ag", "Ag", "Ag", "Ag", "Ag", "Ag", "Ag", "Ag", "Ag", "Ag", "Ag", "Ag", "Ag", "Ag", "Ag", "Ag", "Ag", "Ag", "Ag", "Ag", "Ag", "Ag"], "positions_A": [[-19.549, 5.024, 22.332], [-19.542, 5.008, 19.544], [-19.57, 7.353, 23.576], [-19.57, 7.335, 18.252], [-21.584, 8.502, 22.306], [-21.611, 8.492, 19.515], [-21.587, 10.824, 23.562], [-21.577, 10.839, 18.242], [-15.538, 5.001, 22.311], [-15.519, 4.946, 19.516], [-15.533, 7.331, 23.558], [-15.52, 7.294, 18.264], [-17.551, 8.503, 22.323], [-17.532, 8.483, 19.531], [-17.545, 10.809, 23.605], [-17.561, 10.786, 18.177], [-11.535, 5.01, 22.262], [-11.519, 5.005, 19.466], [-11.516, 7.316, 23.551], [-11.503, 7.316, 18.144], [-13.518, 8.487, 22.298], [-13.481, 8.478, 19.508], [-13.52, 10.798, 23.571], [-13.525, 10.764, 18.139], [-7.549, 5.027, 22.238], [-7.574, 5.071, 19.446], [-7.535, 7.328, 23.535], [-7.55, 7.38, 18.101], [-9.531, 8.488, 22.263], [-9.53, 8.515, 19.478], [-9.53, 10.799, 23.535], [-9.533, 10.796, 18.103], [-3.55, 5.044, 22.277], [-3.575, 5.089, 19.487], [-3.558, 7.349, 23.563], [-3.57, 7.391, 18.124], [-5.546, 8.497, 22.255], [-5.581, 8.528, 19.467], [-5.553, 10.81, 23.526], [-5.552, 10.851, 18.153], [-1.671, 4.62, 15.641], [-6.662, 4.616, 15.657], [-3.348, 2.306, 15.651], [-0.0, -0.003, 15.635], [-11.684, 4.628, 15.645], [-8.348, 2.311, 15.678], [-5.012, -0.012, 15.653], [-16.7, 4.635, 15.638], [-13.357, 2.326, 15.653], [-10.032, -0.002, 15.664], [-18.372, 2.319, 15.64], [-15.029, 6.947, 15.64], [-2.498, -0.008, 14.267], [-7.518, 6.933, 14.286], [-4.169, 4.621, 14.263], [-0.839, 2.309, 14.266], [-12.532, 0.006, 14.27], [-9.174, 4.628, 14.279], [-5.851, 2.303, 14.265], [-17.532, 6.944, 14.265], [-14.2, 4.636, 14.266], [-10.849, 2.313, 14.268], [-19.208, 4.629, 14.259], [-15.861, 2.318, 14.266], [-3.339, 2.314, 12.807], [-8.348, 2.314, 12.807], [-5.009, 6.941, 12.807], [-1.67, 4.627, 12.807], [-13.357, 2.314, 12.807], [-10.018, 6.941, 12.807], [-6.679, 4.627, 12.807], [-18.366, 2.314, 12.807], [-15.027, 0.0, 12.807], [-11.688, 4.627, 12.807], [0.0, 0.0, 12.807], [-16.696, 4.627, 12.807], [-4.174, 4.627, 11.346], [-9.183, 4.627, 11.346], [-5.844, 2.314, 11.346], [-2.504, 6.941, 11.346], [-14.192, 4.627, 11.346], [-10.853, 2.314, 11.346], [-7.513, 6.941, 11.346], [-19.201, 4.627, 11.346], [-15.862, 2.314, 11.346], [-12.522, 6.941, 11.346], [-0.835, 2.314, 11.346], [-17.531, 6.941, 11.346], [-5.009, 0.0, 9.92], [-10.018, 6.941, 9.92], [-6.679, 4.627, 9.92], [-3.339, 2.314, 9.92], [-15.027, 6.941, 9.92], [-11.688, 4.627, 9.92], [-8.348, 2.314, 9.92], [0.0, 6.941, 9.92], [-16.696, 4.627, 9.92], [-13.357, 2.314, 9.92], [-1.67, 4.627, 9.92], [-18.366, 2.314, 9.92], [-5.844, 2.314, 8.416], [-10.853, 2.314, 8.416], [-7.513, 0.0, 8.416], [-4.174, 4.627, 8.416], [-15.862, 2.314, 8.416], [-12.522, 0.0, 8.416], [-9.183, 4.627, 8.416], [-0.835, 2.314, 8.416], [-17.531, 0.0, 8.416], [-14.192, 4.627, 8.416], [-2.504, 0.0, 8.416], [-19.201, 4.627, 8.416], [-6.679, 4.627, 7.07], [-11.688, 4.627, 7.07], [-8.348, 2.314, 7.07], [-5.009, 6.941, 7.07], [-16.696, 4.627, 7.07], [-13.357, 2.314, 7.07], [-10.018, 6.941, 7.07], [-1.67, 4.627, 7.07], [-18.366, 2.314, 7.07], [-15.027, 6.941, 7.07], [-3.339, 2.314, 7.07], [0.0, 6.941, 7.07]]}}], "notes_on_the_results": {"notes": ["in the slab's own method the sheet's conduction edge lies at −0.04 eV from the Fermi level, so with 0.1 eV of smearing electrons enter that band and hold the Fermi level there; the electron barrier uses HSE06's edge with its spin–orbit shift, which lies at +0.15 eV from that one", "some of the sheet's atoms lie about a bond's length from the contact's, so mixed states may lie in its gap"]}, "run_times": ["starting structure from the learned potential PET-MAD, 2 runs (112 to 124 atoms): 48 to 50 s each on 16 vCPUs (AMD EPYC).", "r²SCAN+rVV10 relaxation in our DFT code, 2 runs (112 to 124 atoms): 608 to 1,177 s each on 60 vCPUs (AMD EPYC).", "r²SCAN+rVV10 single point in our DFT code, 2 runs (112 to 124 atoms): 209 to 306 s each on 60 vCPUs (AMD EPYC).", "r²SCAN+rVV10 single points on the whole and its two parts in our DFT code, 2 runs (112 to 124 atoms): 259 to 631 s each on 60 vCPUs (AMD EPYC).", "single point in r²SCAN+rVV10, in our DFT code, 2 runs (72 to 84 atoms): 150 to 193 s each on 16 vCPUs (AMD EPYC, Intel Xeon)."]}